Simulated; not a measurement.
{"formula": "Ca2Ag3Zn", "space_group": "Fmmm", "property": "electric field gradients and quadrupole couplings", "method": {"name": "r²SCAN", "program": "dft", "known_error": "In our tests on 74 crystals, 83 quadrupole couplings of various elements lay typically 10% from the measured ones, and within 25% four times in five, though small ones can be far off."}, "notes": ["The gradients are for atoms at rest. Vzz is the tensor's principal value of largest size. A coupling is the size of eQVzz/h, for the isotope's tabulated quadrupole moment Q (Stone, IAEA, INDC(NDS)-0833, 2021). A site's number counts its element's sites in the structure's order."], "caution": "Some of these results are doubtful; see the notes after them.", "structure": {"cell": {"a": 7.418, "b": 9.254, "c": 16.072}, "sites": [["Ca", "8f", 0.25, 0.25, 0.25], ["Ca", "8g", 0.2477, 0, 0], ["Ag", "8i", 0, 0, 0.1713], ["Ag", "16m", 0, 0.243, 0.4145], ["Zn", "8i", 0, 0, 0.333]], "relaxed_in": "r²SCAN", "starting_structure": "a calculated one from the Alexandria database"}, "values": {"sites": {"Ca1": {"Vzz_1e21_V_per_m2": -0.74, "asymmetry": 0.02, "isotope": "43Ca", "quadrupole_coupling_size_MHz": 0.73, "highest_NQR_line_MHz": 0.156}, "Ca2": {"Vzz_1e21_V_per_m2": -0.8, "asymmetry": 0.22, "isotope": "43Ca", "quadrupole_coupling_size_MHz": 0.794, "highest_NQR_line_MHz": 0.169}, "Ag1": {"Vzz_1e21_V_per_m2": 7.3, "asymmetry": 0.14}, "Ag2": {"Vzz_1e21_V_per_m2": 8.29, "asymmetry": 0.12}, "Zn": {"Vzz_1e21_V_per_m2": 6.71, "asymmetry": 0.02, "Vzz_axis": "along a", "isotope": "67Zn", "quadrupole_coupling_size_MHz": 19.8, "highest_NQR_line_MHz": 5.93}}}, "ground_state": {"method": "r²SCAN", "program": "dft", "energy_above_hull_meV_per_atom": 33, "magnetic_order": "none"}, "notes_on_the_results": {"notes": ["At Ca1, Ca2, Ag1 and Ag2, a coarser mesh of k-points may change the gradient by up to a quarter, or by 0.04 × 10²¹ V/m² where it is small.", "The remaining notes are on the crystal's structure and ground state.", "The crystal lies 33 meV per atom above another structure of this formula, one from OQMD in space group Cm."]}, "run_times": {"this_property": ["r²SCAN single point with electric field gradients, 2 runs (12 atoms): 17 s (320 k-points) and 18 s (720 k-points) on 16 vCPUs."]}}